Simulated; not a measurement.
{"series": "A molecule breaks one of a surface atom's bonds (the etchant: H₂O; the proton's relay: H₂O; the surface: Si₀.₅Ge₀.₅(100), with OH on each dimer's Si and H on its Ge, on alternate sides of the row; the site: 6; the atom's end groups: (OH); the atom's bonds to the solid: 3; the kind of bond: one to the solid)", "what_changes": "the bond", "about": "These values are gathered from the members' own records, and the series may have further members that aren't given here. A pair of members is compared in the methods that have both. The methods disagree on it if two put it in opposite orders, each by more than any stated margin, and it's otherwise too close to tell if one is within that margin. Signs are counted likewise. A percentage is null where the mean size is within the margin. Agreement between methods doesn't show that they're right.", "quantities": [{"quantity": "the barrier from the lowest earlier minimum on the surface to the saddle, in eV", "methods_and_checks": ["Plane-wave PAW DFT on slabs in VASP 6.6.1, with no zero-point terms. A learned potential proposed the structures, r²SCAN+rVV10 converged them, and any other method is a single point on those. Where 17 saddles from the same search were set against experiments, mostly for small molecules on silicon and metals, r²SCAN+rVV10's energy from the gas was off by 0.38 eV on average (70% of their mean size), and too low in 16. Against seven measured activation energies of eliminations from silanes, halodisilanes and germanes in the gas, r²SCAN+rVV10 with zero-point terms was off by 0.18 eV on average (8%), and missed our mark on the changes between like reactions (0.28 eV off, or about 100% of their mean size). On those molecules ωB97M-V (7%) and CCSD(T) (5%) met our marks. The highest step of one atom's removal didn't predict the measured activation energies of eight whole etches of Si and SiO₂, and missed our mark. Three of those, all by halogens or their atoms, had a stage for which no path to a stable product was found, and the other five were off by 0.8 eV on average (about 80%). These checks, and any counts of repeated searches, are from calculations in our DFT code, another code. The quickest 26 of 28 steps that were searched afresh in both codes had the same sort of outcome, though in one a search found only a part of the path. Their r²SCAN+rVV10 barriers and other energies differed by a mean 0.018 eV (under 2%), and by at most 0.05 eV but for two reaction energies (0.13 and 0.28 eV), whose searches probably found different products. The other 2 weren't compared. RPBE has no dispersion term, so can put a state that dispersion binds, as it does a large adsorbed molecule, far too high. The methods' agreement is therefore also counted without it. A value “on a cluster” is a hybrid's on the slab, corrected to the named method on a cluster that is cut from it, and so isn't independent of that hybrid's."], "members": [{"member": "to *GeH (a dimer bond)", "note": "Its own record lists a doubt.", "r²SCAN+rVV10": 1.12, "HSE06-D3(BJ)": 1.21, "rev-vdW-DF2": 1.08, "RPBE": 1.41, "ωB97M-V on a cluster": 1.18}, {"member": "to *Si (a back bond)", "note": "Its own record lists a doubt.", "r²SCAN+rVV10": 1.8, "HSE06-D3(BJ)": 1.89, "rev-vdW-DF2": 1.76, "RPBE": 2.1, "ωB97M-V on a cluster": 1.94}], "agreement": {"margin": 0.03, "all methods but RPBE and ωB97M-V on a cluster": {"on_each_member's_sign": {"agree": 2, "disagree": 0}, "on_each_pair's_order": {"agree": 1, "disagree": 0}}, "all methods": {"on_each_member's_sign": {"agree": 2, "disagree": 0}, "on_each_pair's_order": {"agree": 1, "disagree": 0}}, "HSE06-D3(BJ) against r²SCAN+rVV10": {"on_each_member's_sign": {"agree": 2, "disagree": 0}, "on_each_pair's_order": {"agree": 1, "disagree": 0}, "mean_difference": 0.09, "mean_absolute_difference_as_percent_of_the_mean_size": 6.2, "mean_absolute_difference_in_changes_between_members_as_percent_of_their_mean_size": 0.0}, "rev-vdW-DF2 against r²SCAN+rVV10": {"on_each_member's_sign": {"agree": 2, "disagree": 0}, "on_each_pair's_order": {"agree": 1, "disagree": 0}, "mean_difference": -0.04, "mean_absolute_difference_as_percent_of_the_mean_size": 2.7, "mean_absolute_difference_in_changes_between_members_as_percent_of_their_mean_size": 0.0}, "RPBE against r²SCAN+rVV10": {"on_each_member's_sign": {"agree": 2, "disagree": 0}, "on_each_pair's_order": {"agree": 1, "disagree": 0}, "mean_difference": 0.295, "mean_absolute_difference_as_percent_of_the_mean_size": 20.2, "mean_absolute_difference_in_changes_between_members_as_percent_of_their_mean_size": 1.5}, "ωB97M-V on a cluster against r²SCAN+rVV10": {"on_each_member's_sign": {"agree": 2, "disagree": 0}, "on_each_pair's_order": {"agree": 1, "disagree": 0}, "mean_difference": 0.1, "mean_absolute_difference_as_percent_of_the_mean_size": 6.8, "mean_absolute_difference_in_changes_between_members_as_percent_of_their_mean_size": 11.8}}}, {"quantity": "the largest rise on the whole way from the reactants to the products, any desorption included, in eV", "methods_and_checks": ["Plane-wave PAW DFT on slabs in VASP 6.6.1, with no zero-point terms. A learned potential proposed the structures, r²SCAN+rVV10 converged them, and any other method is a single point on those. Where 17 saddles from the same search were set against experiments, mostly for small molecules on silicon and metals, r²SCAN+rVV10's energy from the gas was off by 0.38 eV on average (70% of their mean size), and too low in 16. Against seven measured activation energies of eliminations from silanes, halodisilanes and germanes in the gas, r²SCAN+rVV10 with zero-point terms was off by 0.18 eV on average (8%), and missed our mark on the changes between like reactions (0.28 eV off, or about 100% of their mean size). On those molecules ωB97M-V (7%) and CCSD(T) (5%) met our marks. The highest step of one atom's removal didn't predict the measured activation energies of eight whole etches of Si and SiO₂, and missed our mark. Three of those, all by halogens or their atoms, had a stage for which no path to a stable product was found, and the other five were off by 0.8 eV on average (about 80%). These checks, and any counts of repeated searches, are from calculations in our DFT code, another code. The quickest 26 of 28 steps that were searched afresh in both codes had the same sort of outcome, though in one a search found only a part of the path. Their r²SCAN+rVV10 barriers and other energies differed by a mean 0.018 eV (under 2%), and by at most 0.05 eV but for two reaction energies (0.13 and 0.28 eV), whose searches probably found different products. The other 2 weren't compared. RPBE has no dispersion term, so can put a state that dispersion binds, as it does a large adsorbed molecule, far too high. The methods' agreement is therefore also counted without it. A value “on a cluster” is a hybrid's on the slab, corrected to the named method on a cluster that is cut from it, and so isn't independent of that hybrid's."], "members": [{"member": "to *GeH (a dimer bond)", "note": "Its own record lists a doubt.", "r²SCAN+rVV10": 1.12, "HSE06-D3(BJ)": 1.21, "rev-vdW-DF2": 1.08, "RPBE": 1.41, "ωB97M-V on a cluster": 1.18}, {"member": "to *Si (a back bond)", "note": "Its own record lists a doubt.", "r²SCAN+rVV10": 1.8, "HSE06-D3(BJ)": 1.89, "rev-vdW-DF2": 1.76, "RPBE": 2.1, "ωB97M-V on a cluster": 1.94}], "agreement": {"margin": 0.03, "all methods but RPBE and ωB97M-V on a cluster": {"on_each_member's_sign": {"agree": 2, "disagree": 0}, "on_each_pair's_order": {"agree": 1, "disagree": 0}}, "all methods": {"on_each_member's_sign": {"agree": 2, "disagree": 0}, "on_each_pair's_order": {"agree": 1, "disagree": 0}}, "HSE06-D3(BJ) against r²SCAN+rVV10": {"on_each_member's_sign": {"agree": 2, "disagree": 0}, "on_each_pair's_order": {"agree": 1, "disagree": 0}, "mean_difference": 0.09, "mean_absolute_difference_as_percent_of_the_mean_size": 6.2, "mean_absolute_difference_in_changes_between_members_as_percent_of_their_mean_size": 0.0}, "rev-vdW-DF2 against r²SCAN+rVV10": {"on_each_member's_sign": {"agree": 2, "disagree": 0}, "on_each_pair's_order": {"agree": 1, "disagree": 0}, "mean_difference": -0.04, "mean_absolute_difference_as_percent_of_the_mean_size": 2.7, "mean_absolute_difference_in_changes_between_members_as_percent_of_their_mean_size": 0.0}, "RPBE against r²SCAN+rVV10": {"on_each_member's_sign": {"agree": 2, "disagree": 0}, "on_each_pair's_order": {"agree": 1, "disagree": 0}, "mean_difference": 0.295, "mean_absolute_difference_as_percent_of_the_mean_size": 20.2, "mean_absolute_difference_in_changes_between_members_as_percent_of_their_mean_size": 1.5}, "ωB97M-V on a cluster against r²SCAN+rVV10": {"on_each_member's_sign": {"agree": 2, "disagree": 0}, "on_each_pair's_order": {"agree": 1, "disagree": 0}, "mean_difference": 0.1, "mean_absolute_difference_as_percent_of_the_mean_size": 6.8, "mean_absolute_difference_in_changes_between_members_as_percent_of_their_mean_size": 11.8}}}, {"quantity": "the saddle's energy from the gas, in eV", "methods_and_checks": ["Plane-wave PAW DFT on slabs in VASP 6.6.1, with no zero-point terms. A learned potential proposed the structures, r²SCAN+rVV10 converged them, and any other method is a single point on those. Where 17 saddles from the same search were set against experiments, mostly for small molecules on silicon and metals, r²SCAN+rVV10's energy from the gas was off by 0.38 eV on average (70% of their mean size), and too low in 16. Against seven measured activation energies of eliminations from silanes, halodisilanes and germanes in the gas, r²SCAN+rVV10 with zero-point terms was off by 0.18 eV on average (8%), and missed our mark on the changes between like reactions (0.28 eV off, or about 100% of their mean size). On those molecules ωB97M-V (7%) and CCSD(T) (5%) met our marks. The highest step of one atom's removal didn't predict the measured activation energies of eight whole etches of Si and SiO₂, and missed our mark. Three of those, all by halogens or their atoms, had a stage for which no path to a stable product was found, and the other five were off by 0.8 eV on average (about 80%). These checks, and any counts of repeated searches, are from calculations in our DFT code, another code. The quickest 26 of 28 steps that were searched afresh in both codes had the same sort of outcome, though in one a search found only a part of the path. Their r²SCAN+rVV10 barriers and other energies differed by a mean 0.018 eV (under 2%), and by at most 0.05 eV but for two reaction energies (0.13 and 0.28 eV), whose searches probably found different products. The other 2 weren't compared. RPBE has no dispersion term, so can put a state that dispersion binds, as it does a large adsorbed molecule, far too high. The methods' agreement is therefore also counted without it. A value “on a cluster” is a hybrid's on the slab, corrected to the named method on a cluster that is cut from it, and so isn't independent of that hybrid's."], "members": [{"member": "to *GeH (a dimer bond)", "note": "Its own record lists a doubt.", "r²SCAN+rVV10": -0.23, "HSE06-D3(BJ)": -0.05, "rev-vdW-DF2": -0.2, "RPBE": 0.85, "ωB97M-V on a cluster": -0.06}, {"member": "to *Si (a back bond)", "note": "Its own record lists a doubt.", "r²SCAN+rVV10": 0.45, "HSE06-D3(BJ)": 0.64, "rev-vdW-DF2": 0.48, "RPBE": 1.53, "ωB97M-V on a cluster": 0.71}], "agreement": {"margin": 0.03, "all methods but RPBE and ωB97M-V on a cluster": {"on_each_member's_sign": {"agree": 2, "disagree": 0}, "on_each_pair's_order": {"agree": 1, "disagree": 0}}, "all methods": {"on_each_member's_sign": {"agree": 1, "disagree": 1}, "on_each_pair's_order": {"agree": 1, "disagree": 0}}, "HSE06-D3(BJ) against r²SCAN+rVV10": {"on_each_member's_sign": {"agree": 2, "disagree": 0}, "on_each_pair's_order": {"agree": 1, "disagree": 0}, "mean_difference": 0.185, "mean_absolute_difference_as_percent_of_the_mean_size": 54.4, "mean_absolute_difference_in_changes_between_members_as_percent_of_their_mean_size": 1.5}, "rev-vdW-DF2 against r²SCAN+rVV10": {"on_each_member's_sign": {"agree": 2, "disagree": 0}, "on_each_pair's_order": {"agree": 1, "disagree": 0}, "mean_difference": 0.03, "mean_absolute_difference_as_percent_of_the_mean_size": 8.8, "mean_absolute_difference_in_changes_between_members_as_percent_of_their_mean_size": 0.0}, "RPBE against r²SCAN+rVV10": {"on_each_member's_sign": {"agree": 1, "disagree": 1}, "on_each_pair's_order": {"agree": 1, "disagree": 0}, "mean_difference": 1.08, "mean_absolute_difference_as_percent_of_the_mean_size": 317.6, "mean_absolute_difference_in_changes_between_members_as_percent_of_their_mean_size": 0.0}, "ωB97M-V on a cluster against r²SCAN+rVV10": {"on_each_member's_sign": {"agree": 2, "disagree": 0}, "on_each_pair's_order": {"agree": 1, "disagree": 0}, "mean_difference": 0.215, "mean_absolute_difference_as_percent_of_the_mean_size": 63.2, "mean_absolute_difference_in_changes_between_members_as_percent_of_their_mean_size": 13.2}}}, {"quantity": "the adsorption energy, in eV", "methods_and_checks": ["Plane-wave PAW DFT on slabs in VASP 6.6.1, with no zero-point terms. A learned potential proposed the structures, r²SCAN+rVV10 converged them, and any other method is a single point on those. Where 17 saddles from the same search were set against experiments, mostly for small molecules on silicon and metals, r²SCAN+rVV10's energy from the gas was off by 0.38 eV on average (70% of their mean size), and too low in 16. Against seven measured activation energies of eliminations from silanes, halodisilanes and germanes in the gas, r²SCAN+rVV10 with zero-point terms was off by 0.18 eV on average (8%), and missed our mark on the changes between like reactions (0.28 eV off, or about 100% of their mean size). On those molecules ωB97M-V (7%) and CCSD(T) (5%) met our marks. The highest step of one atom's removal didn't predict the measured activation energies of eight whole etches of Si and SiO₂, and missed our mark. Three of those, all by halogens or their atoms, had a stage for which no path to a stable product was found, and the other five were off by 0.8 eV on average (about 80%). These checks, and any counts of repeated searches, are from calculations in our DFT code, another code. The quickest 26 of 28 steps that were searched afresh in both codes had the same sort of outcome, though in one a search found only a part of the path. Their r²SCAN+rVV10 barriers and other energies differed by a mean 0.018 eV (under 2%), and by at most 0.05 eV but for two reaction energies (0.13 and 0.28 eV), whose searches probably found different products. The other 2 weren't compared. RPBE has no dispersion term, so can put a state that dispersion binds, as it does a large adsorbed molecule, far too high. The methods' agreement is therefore also counted without it. A value “on a cluster” is a hybrid's on the slab, corrected to the named method on a cluster that is cut from it, and so isn't independent of that hybrid's."], "members": [{"member": "to *GeH (a dimer bond)", "note": "Its own record lists a doubt.", "r²SCAN+rVV10": -1.35, "HSE06-D3(BJ)": -1.26, "rev-vdW-DF2": -1.28, "RPBE": -0.56, "ωB97M-V on a cluster": -1.24}, {"member": "to *Si (a back bond)", "note": "Its own record lists a doubt.", "r²SCAN+rVV10": -1.35, "HSE06-D3(BJ)": -1.25, "rev-vdW-DF2": -1.28, "RPBE": -0.57, "ωB97M-V on a cluster": -1.23}], "agreement": {"margin": 0.03, "all methods but RPBE and ωB97M-V on a cluster": {"on_each_member's_sign": {"agree": 2, "disagree": 0}, "on_each_pair's_order": {"agree": 0, "disagree": 0, "too_close_to_tell": 1}}, "all methods": {"on_each_member's_sign": {"agree": 2, "disagree": 0}, "on_each_pair's_order": {"agree": 0, "disagree": 0, "too_close_to_tell": 1}}, "HSE06-D3(BJ) against r²SCAN+rVV10": {"on_each_member's_sign": {"agree": 2, "disagree": 0}, "on_each_pair's_order": {"agree": 0, "disagree": 0, "too_close_to_tell": 1}, "mean_difference": 0.095, "mean_absolute_difference_as_percent_of_the_mean_size": 7.0, "mean_absolute_difference_in_changes_between_members_as_percent_of_their_mean_size": null}, "rev-vdW-DF2 against r²SCAN+rVV10": {"on_each_member's_sign": {"agree": 2, "disagree": 0}, "on_each_pair's_order": {"agree": 0, "disagree": 0, "too_close_to_tell": 1}, "mean_difference": 0.07, "mean_absolute_difference_as_percent_of_the_mean_size": 5.2, "mean_absolute_difference_in_changes_between_members_as_percent_of_their_mean_size": null}, "RPBE against r²SCAN+rVV10": {"on_each_member's_sign": {"agree": 2, "disagree": 0}, "on_each_pair's_order": {"agree": 0, "disagree": 0, "too_close_to_tell": 1}, "mean_difference": 0.785, "mean_absolute_difference_as_percent_of_the_mean_size": 58.1, "mean_absolute_difference_in_changes_between_members_as_percent_of_their_mean_size": null}, "ωB97M-V on a cluster against r²SCAN+rVV10": {"on_each_member's_sign": {"agree": 2, "disagree": 0}, "on_each_pair's_order": {"agree": 0, "disagree": 0, "too_close_to_tell": 1}, "mean_difference": 0.115, "mean_absolute_difference_as_percent_of_the_mean_size": 8.5, "mean_absolute_difference_in_changes_between_members_as_percent_of_their_mean_size": null}}}, {"quantity": "the reaction energy, in eV", "methods_and_checks": ["Plane-wave PAW DFT on slabs in VASP 6.6.1, with no zero-point terms. A learned potential proposed the structures, r²SCAN+rVV10 converged them, and any other method is a single point on those. Where 17 saddles from the same search were set against experiments, mostly for small molecules on silicon and metals, r²SCAN+rVV10's energy from the gas was off by 0.38 eV on average (70% of their mean size), and too low in 16. Against seven measured activation energies of eliminations from silanes, halodisilanes and germanes in the gas, r²SCAN+rVV10 with zero-point terms was off by 0.18 eV on average (8%), and missed our mark on the changes between like reactions (0.28 eV off, or about 100% of their mean size). On those molecules ωB97M-V (7%) and CCSD(T) (5%) met our marks. The highest step of one atom's removal didn't predict the measured activation energies of eight whole etches of Si and SiO₂, and missed our mark. Three of those, all by halogens or their atoms, had a stage for which no path to a stable product was found, and the other five were off by 0.8 eV on average (about 80%). These checks, and any counts of repeated searches, are from calculations in our DFT code, another code. The quickest 26 of 28 steps that were searched afresh in both codes had the same sort of outcome, though in one a search found only a part of the path. Their r²SCAN+rVV10 barriers and other energies differed by a mean 0.018 eV (under 2%), and by at most 0.05 eV but for two reaction energies (0.13 and 0.28 eV), whose searches probably found different products. The other 2 weren't compared. RPBE has no dispersion term, so can put a state that dispersion binds, as it does a large adsorbed molecule, far too high. The methods' agreement is therefore also counted without it. A value “on a cluster” is a hybrid's on the slab, corrected to the named method on a cluster that is cut from it, and so isn't independent of that hybrid's."], "members": [{"member": "to *GeH (a dimer bond)", "note": "Its own record lists a doubt.", "r²SCAN+rVV10": -1.08, "HSE06-D3(BJ)": -0.93, "rev-vdW-DF2": -0.93, "RPBE": -0.36, "ωB97M-V on a cluster": -1.1}, {"member": "to *Si (a back bond)", "note": "Its own record lists a doubt.", "r²SCAN+rVV10": -0.63, "HSE06-D3(BJ)": -0.43, "rev-vdW-DF2": -0.53, "RPBE": -0.03, "ωB97M-V on a cluster": -0.63}], "agreement": {"margin": 0.03, "all methods but RPBE and ωB97M-V on a cluster": {"on_each_member's_sign": {"agree": 2, "disagree": 0}, "on_each_pair's_order": {"agree": 1, "disagree": 0}}, "all methods": {"on_each_member's_sign": {"agree": 1, "disagree": 0, "too_close_to_tell": 1}, "on_each_pair's_order": {"agree": 1, "disagree": 0}}, "HSE06-D3(BJ) against r²SCAN+rVV10": {"on_each_member's_sign": {"agree": 2, "disagree": 0}, "on_each_pair's_order": {"agree": 1, "disagree": 0}, "mean_difference": 0.175, "mean_absolute_difference_as_percent_of_the_mean_size": 20.5, "mean_absolute_difference_in_changes_between_members_as_percent_of_their_mean_size": 11.1}, "rev-vdW-DF2 against r²SCAN+rVV10": {"on_each_member's_sign": {"agree": 2, "disagree": 0}, "on_each_pair's_order": {"agree": 1, "disagree": 0}, "mean_difference": 0.125, "mean_absolute_difference_as_percent_of_the_mean_size": 14.6, "mean_absolute_difference_in_changes_between_members_as_percent_of_their_mean_size": 11.1}, "RPBE against r²SCAN+rVV10": {"on_each_member's_sign": {"agree": 1, "disagree": 0, "too_close_to_tell": 1}, "on_each_pair's_order": {"agree": 1, "disagree": 0}, "mean_difference": 0.66, "mean_absolute_difference_as_percent_of_the_mean_size": 77.2, "mean_absolute_difference_in_changes_between_members_as_percent_of_their_mean_size": 26.7}, "ωB97M-V on a cluster against r²SCAN+rVV10": {"on_each_member's_sign": {"agree": 2, "disagree": 0}, "on_each_pair's_order": {"agree": 1, "disagree": 0}, "mean_difference": -0.01, "mean_absolute_difference_as_percent_of_the_mean_size": 1.2, "mean_absolute_difference_in_changes_between_members_as_percent_of_their_mean_size": 4.4}}}]}